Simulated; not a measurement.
{"formula": "Ag2SnTeSe2", "space_group": "Cmc2_1", "property": "point defect", "of": {"defect": "Se on Te's site"}, "method": {"name": "r²SCAN+rVV10 supercell at one k-point, searched from several starting structures in PBEsol, corrected for its size, and set against HSE06's band edges", "program": "VASP 6.6.1, with our DFT code for the band edges and the permittivity, and pydefect 0.10.1 for the correction"}, "notes": ["An electron that might trap itself beside it wasn't sought. Only the nearest neighbours are listed, so longer bonds may be left out.", "The remaining notes are on the crystal's structure and ground state.", "The ground state's two gaps alone don't show whether spin–orbit coupling has inverted the bands.", "r²SCAN+rVV10 puts Cu's and Ag's filled d levels too high, so such a compound's gap is typically 0.6 to 1.1 eV too narrow, and can close."], "caution": "Some of these results are doubtful; see the notes after them.", "structure": {"cell": {"a": 12.781, "b": 7.557, "c": 7.246}, "sites": [["Ag", "8b", 0.1724, 0.1549, 0], ["Sn", "4a", 0, 0.3161, 0.4534], ["Te", "4a", 0, 0.3271, 0.8446], ["Se", "8b", 0.1682, 0.1672, 0.3611]], "relaxed_in": "r²SCAN+rVV10", "starting_structure": "a calculated one from the Alexandria database"}, "values": {"stable_charges": null, "transition_levels": null, "formation_energy_with_fermi_level_at_valence_band_top_eV": null, "formation_energy_with_fermi_level_in_mid_gap_eV": null}, "ground_state": {"method": "r²SCAN+rVV10", "program": "our DFT code", "energy_above_hull_meV_per_atom": 61, "magnetic_order": "none"}, "notes_on_the_results": {"notes": ["Charges from +2 to −2 were calculated, in a supercell of 48 atoms whose images lie 10.5 Å apart. There, at one mean-value k-point, away from Γ, VASP relaxed 17 defect structures with PBEsol, and then, with r²SCAN+rVV10, the best at each charge that the defect held. A relaxation stops, often at its first step in the second functional, once it is predicted to gain under 4 meV more in the first or 8 meV in the second, and that gain is counted. One that runs out of steps may have up to 50 meV left. The size correction (after Kumagai and Oba) uses a static permittivity of 10.7 to 12.9 by axis, from our DFT code's perturbation theory with r²SCAN. That functional gives this crystal a direct gap of only 0.27 eV, so the permittivity is a rough one, from a coarse k-mesh that avoids the points of high symmetry.", "The band edges are HSE06's, by our DFT code, 0.7 eV apart. Aligned by the mean electrostatic potential, HSE06's valence-band top lies 0.31 eV below r²SCAN+rVV10's, and its conduction-band bottom 0.21 eV above r²SCAN+rVV10's, whose gap is 0.22 eV with the supercell's settings. These values leave out spin–orbit coupling, which narrows the ground state's gap by 0.09 eV. Unless it is said below, a deep level stays put while those edges move, so its depth changes by that edge's shift.", "The defect's levels aren't settled, since at a charge of +2 the whole cell rearranged. Started from the same rearrangement, the perfect supercell gains nothing that matters in PBEsol, so the rearrangement is the defect's own, and reaches too far for this cell.", "The study goes on without counting those runs of the defect, so none of the numbers below is settled. That leaves no calculated state at a charge of +2, though one there may be stable. It may lie far lower, so any formation energy below may be far too high, and any charge beyond those that were calculated is a guess. The states that are counted give no level in the gap.", "At a charge of 0, it has 2 Sn at 2.63 to 2.67 Å and 2 Ag at 2.72 Å, where Te had 2 Ag at 2.80 Å and 2 Sn at 2.81 to 2.84 Å.", "Formation energy, not settled: −0.11 eV with the Fermi level in mid-gap (−0.11 eV at the valence-band top and −0.11 eV at the conduction-band bottom), under the conditions of growth that favour the defect most, with chemical potentials, counted from the elements at 0 K, of −0.14 eV for Se and 0.00 eV for Te, in equilibrium with solid Ag₂Te from the Materials Project, solid SnSe₂ from the Materials Project and solid Ag₈SnSe₆ from the Materials Project. Under the conditions that favour it least, it costs 0.17 eV more. Where the energy is below zero, the defect would form until it had moved the Fermi level. These energies put the crystal 61 meV per atom above its competing phases of other formulas, so it is taken as level with them, which narrows the chemical potentials' range or fixes them.", "At a charge of +2 at least one starting structure didn't settle, or rearranged the whole cell, and is left out.", "These further numbers aren't settled. A state at a charge of +2 isn't counted, since the whole cell rearranged. If it is counted, then by r²SCAN+rVV10's own states, at +2, 0, −1 and −2, the uncounted state at a charge of +2 misses being stable by 1.51 eV."], "on_the_method": {"known_error": "This sort of defect wasn't checked systematically, but donors' levels deeper than 0.1 eV were 0.4 eV from measured ones on average, and anion vacancies' 0.6 eV; formation energies were 0.5 eV off for Schottky and Frenkel pairs, nearly all in halides, and a like calculation of neutral oxygen vacancies was 0.8 eV off."}}, "run_times": {"this_property": ["Our DFT code, r²SCAN single point, 2 runs (12 atoms): 8 s (36 k-points) and 26 s (5×5×5 k-mesh) on 4 vCPUs.", "Our DFT code, r²SCAN single point with band energies, 3 runs (12 atoms, 72 k-points): from 17 s (bands at 4 k-points) to 1.8 min (bands at 76 k-points) on 4 vCPUs (Intel Xeon), summing to 2.4 min.", "Our DFT code, HSE06 single point with band energies, 2 runs (12 atoms, 60 k-points): 3.6 min (bands at 2 k-points) and 4.6 min (bands at 5 k-points) on 16 vCPUs (AMD EPYC).", "Our DFT code, HSE06 single point (12 atoms, 60 k-points): 3.1 min on 16 vCPUs (AMD EPYC).", "Our DFT code, r²SCAN single point with band energies (12 atoms, 64 k-points, bands at 4 k-points): 22 s on 4 vCPUs (AMD EPYC).", "Our DFT code, r²SCAN DFPT permittivity and Born charges with their ground state (12 atoms, 3×3×3 k-mesh): 4.0 min on 16 vCPUs (AMD EPYC).", "Our DFT code, r²SCAN DFPT Γ-point phonons with their ground state (12 atoms, 3×3×3 k-mesh): 17 min on 16 vCPUs (AMD EPYC).", "pydefect, finite-size charge corrections, 16 runs: 1 to 2 s each on 4 vCPUs (AMD EPYC), summing to 31 s.", "Its runs, timed or not, include those on the perfect crystal, and any on an element, but not those behind its hull of competing phases."]}}